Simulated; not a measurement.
{"formula": "C7H4BClF3KO", "space_group": "P2_1/c", "property": "band gap under pressure", "method": {"name": "r²SCAN+rVV10, from cells of slightly less and more volume with the shape and atoms relaxed, at 0 K", "program": "dft", "known_error": "In our tests of r²SCAN on nine mostly stiff crystals without moments, the gap's dE/d ln V was on average 1.0 eV from the measured one and its dE/dP 7 meV per GPa, though a soft crystal's error per GPa can be many times that."}, "notes": ["The remaining notes are on the crystal's structure and ground state.", "The gap in r²SCAN+rVV10 is typically 20 to 30% too narrow, by our tests."], "caution": "Some of these results are doubtful; see the notes after them.", "values": {"gap_slope_with_pressure_meV_per_GPa": null, "gap_slope_with_log_volume_eV": null, "least_direct_gap_slope_with_log_volume_eV": null, "hydrostatic_bulk_modulus_GPa": null}, "structure": {"cell": {"a": 17.894, "b": 6.761, "c": 7.215, "beta": 91.38}, "sites": [["K", "4e", 0.0675, 0.1152, 0.3581], ["H", "4e", 0.1937, 0.1809, 0.7345], ["H", "4e", 0.3042, 0.105, 0.2372], ["H", "4e", 0.3255, 0.6981, 0.9477], ["H", "4e", 0.4382, 0.5864, 0.4492], ["B", "4e", 0.1019, 0.5943, 0.3718], ["C", "4e", 0.1837, 0.6999, 0.3555], ["C", "4e", 0.2466, 0.1215, 0.7844], ["C", "4e", 0.2516, 0.575, 0.344], ["C", "4e", 0.309, 0.2573, 0.2821], ["C", "4e", 0.3215, 0.6499, 0.4003], ["C", "4e", 0.3772, 0.1656, 0.8432], ["C", "4e", 0.3844, 0.5303, 0.4013], ["O", "4e", 0.1897, 0.6185, 0.8665], ["Cl", "4e", 0.4544, 0.1793, 0.3522], ["F", "4e", 0.045, 0.7343, 0.4037], ["F", "4e", 0.0789, 0.0138, 0.71], ["F", "4e", 0.103, 0.043, 1.02]], "relaxed_in": "r²SCAN+rVV10", "starting_structure": "a measured one from the Crystallography Open Database"}, "ground_state": {"method": "r²SCAN+rVV10", "program": "dft", "energy_above_hull_meV_per_atom": 260, "band_gap_eV": 2.97, "magnetic_order": "none"}, "notes_on_the_results": {"notes": ["Under pressure the cell's shape doesn't follow smoothly, so the numbers that follow may be far off, and don't count as results. With 2% less and more volume (steps of 0.02 in ln V), and the shape and atoms relaxed, the pressure changes by +0.33 and −0.28 GPa, which is a bulk modulus of 15.0 GPa. Each 1% of volume changes a by 0.33%, b by 0.26% and c by 0.41%, and the angles too. The r²SCAN+rVV10 gap changes by −19 meV when squeezed and by +16 meV when stretched, so dE/d ln V is 0.88 eV and dE/dP is −58.5 meV per GPa. The least direct gap changes by −19 meV when squeezed and by +15 meV when stretched, so its dE/d ln V is 0.84 eV and its dE/dP is −56.0 meV per GPa.", "Its elastic constants didn't settle whether the structure is mechanically stable, and these results are for it with its symmetry kept."]}, "run_times": {"this_property": ["r²SCAN+rVV10 relaxation in a fixed cell, 9 runs (72 atoms, 50 k-points): from 25 s (1 step) to 2.4 min (7 steps) on 16 vCPUs (Intel Xeon), summing to 12 min.", "r²SCAN+rVV10 single point with band energies, 3 runs (72 atoms, 12 k-points): from 26 s to 32 s (both of those: bands at 25 k-points) on 16 vCPUs (Intel Xeon), summing to 89 s.", "Together these used 3.6 vCPU-hours."]}}